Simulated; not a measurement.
{"formula": "Rh2Au3Zn4", "space_group": "P-3m1", "property": "relaxed structure and formation energy", "method": {"name": "r²SCAN", "program": "our DFT code", "known_error": "On alloys and other crystals with few anions or none in our tests, it missed measured formation enthalpies by 0.05 eV per atom and volumes by 1.5% on average. Its competing phases and elements may have used any of our builds. Put on one zero, their energies agreed within 0.13 meV per atom in nine of ten, but about one magnetic run in fifty ended in another state."}, "notes": ["A learned potential took the relaxation's first steps, and DFT finished it. No distortion of lower symmetry was looked for, except any that an order of spins or orbitals brings, so the crystal may be unstable against one.", "The values with spin–orbit coupling rest on a further run, with no atom moved. All the others leave it out. In our tests on six compounds, our DFT code and VASP differed by 0.01 eV per atom on average in the coupling's effect on the formation energy.", "The hull is built from a list of measured and predicted phases of these elements, in the same method. Most of those were relaxed by a learned potential and then loosely by DFT, which in a few left the potential's cell as it was.", "In our tests the cohesive energies of 22 transition metals missed by 0.4 eV per atom on average, and a compound carries its elements' errors in proportion.", "The states at the Fermi level are averaged over about 0.1 eV.", "A label such as Au1 counts that element's sites, in the structure's order.", "The formation energy is relative to fcc Rh, fcc Au and hcp Zn.", "Our list of phases has no other structure of this formula, so none was compared."], "structure": {"cell": {"a": 4.304, "c": 8.268}, "sites": [["Rh", "2d", "1/3", "2/3", 0.2064], ["Au", "1a", 0, 0, 0], ["Au", "2d", "1/3", "2/3", 0.5783], ["Zn", "2c", 0, 0, 0.3233], ["Zn", "2d", "1/3", "2/3", 0.891]], "relaxed_in": "r²SCAN", "before_relaxation": {"source": "a calculated one from the Alexandria database", "space_group": "P-3m1", "cell": {"a": 4.363, "c": 8.352}, "sites": [["Rh", "2d", "1/3", "2/3", 0.2069], ["Au", "1a", 0, 0, 0], ["Au", "2d", "1/3", "2/3", 0.5777], ["Zn", "2c", 0, 0, 0.324], ["Zn", "2d", "1/3", "2/3", 0.8908]]}}, "values": {"formation_energy_eV_per_atom": -0.301, "energy_above_hull_meV_per_atom": 59, "cohesive_energy_eV_per_atom": 3.31, "band_gap_eV": 0.0, "states_at_fermi_level_per_eV_per_atom": 0.23, "unenhanced_sommerfeld_coefficient_mJ_per_K2_per_mol_of_atoms": 0.55, "density_g_per_cm3": 13.25, "volume_Å3_per_atom": 14.74, "magnetic_order": "none", "formation_energy_with_spin_orbit_eV_per_atom": -0.312, "band_gap_with_spin_orbit_eV": 0.0, "states_at_fermi_level_with_spin_orbit_per_eV_per_atom": 0.24, "dimensions_of_bonding": 3, "is_polar": false, "nearest_neighbours_Å": {"Au–Zn": 2.59, "Rh–Zn": 2.61}, "neighbours": {"Rh": "7 Zn (4 at 2.61 and 3 at 2.67 Å) and 7 Au (3 at 3.01, 3 at 3.06 and 1 at 3.07 Å)", "Au1": "8 Zn (6 at 2.64 and 2 at 2.67 Å) and 6 Rh at 3.01 Å", "Au2": "4 Zn (1 at 2.59 and 3 at 2.61 Å), 3 Au at 2.80 Å and 4 Rh (3 at 3.06 and 1 at 3.07 Å)", "Zn1": "4 Au (3 at 2.61 and 1 at 2.67 Å), 3 Rh at 2.67 Å and 4 Zn (1 at 2.92 and 3 at 3.05 Å)", "Zn2": "4 Au (1 at 2.59 and 3 at 2.64 Å), 4 Rh at 2.61 Å and 6 Zn (3 at 3.05 and 3 at 3.07 Å)"}, "lowest_mixture_of_other_formulas": [{"formula": "RhAuZn2", "space_group": "P4/mmm", "share_of_atoms": 0.889, "formation_energy_eV_per_atom": -0.406, "structure_is_from": "OQMD"}, {"formula": "Au", "share_of_atoms": 0.111}], "energy_above_that_mixture_meV_per_atom": 59}, "notes_on_the_results": {"notes": ["No lower state came from starting with parallel spins."]}, "run_times": {"relaxation_and_ground_state": ["The learned potential PET-MAD, first guess at the structure, which DFT may not use (9 atoms): 10 s on 4 vCPUs (AMD EPYC).", "Our DFT code, r²SCAN single point, 5 runs (9 atoms): from 11 s (288 k-points, light settings) to 19 s (882 k-points) on 4 vCPUs, summing to 73 s.", "Our DFT code, r²SCAN relaxation, 2 runs (9 atoms): 11 s (375 k-points, 5 steps) and 12 s (882 k-points, 4 steps) on 16 vCPUs.", "Our DFT code, r²SCAN single point with band energies (9 atoms, 405 k-points, bands at 208 k-points): 13 s on 16 vCPUs (Intel Xeon).", "Our DFT code, r²SCAN single point with density of states (9 atoms, 196 k-points, 1,568-point k-mesh for the density of states): 24 s on 4 vCPUs (Intel Xeon).", "Our DFT code, r²SCAN+SOC single point with density of states (9 atoms, 196 k-points, 1,568-point k-mesh for the density of states): 36 s on 16 vCPUs (Intel Xeon).", "Together these used 26 vCPU-minutes."]}}